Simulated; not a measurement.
{"formula": "Sc6PtZn5", "space_group": "Cmmm", "property": "Bader charges", "method": {"name": "r²SCAN, with Bader's analysis of the density", "program": "our DFT code", "known_error": "In our tests on over 100 crystals, our DFT code's and VASP's mean charges of an element differed by 0.01 e in the median, and by about 0.3 e at most, in perchlorates, where our DFT code's match a calculation with all the electrons."}, "notes": ["Sites are numbered by element in the order of the structure's list, and are given only where an element's atoms differ by 0.05 e or more.", "A Bader charge is not an oxidation state: in a salt it's usually smaller, and in an alloy it also counts how the atoms share the space.", "Our own script averages the atoms' charges, and gives any maximum of the density on a bond between two like atoms of a non-metal or metalloid to those atoms.", "Electrons between the atoms, as in an electride, count as an atom's unless the density has a maximum there.", "The values leave out spin–orbit coupling."], "structure": {"cell": {"a": 4.691, "b": 14.051, "c": 6.648}, "sites": [["Sc", "4k", 0, 0, 0.2455], ["Sc", "8n", 0, 0.3358, 0.2485], ["Pt", "2b", 0.5, 0, 0], ["Zn", "2c", 0.5, 0, 0.5], ["Zn", "4i", 0, 0.1717, 0], ["Zn", "4j", 0, 0.168, 0.5]], "relaxed_in": "r²SCAN", "starting_structure": "a calculated one from the Alexandria database"}, "values": {"mean_charges_e": {"Sc": 1.49, "Pt": -2.43, "Zn": -1.31}, "charges_of_unlike_sites_e": {"Zn1": -1.25, "Zn2": -1.22, "Zn3": -1.42}, "mean_basin_volumes_Å3": {"Sc": 11.8, "Pt": 30.7, "Zn": 23.5}}, "ground_state": {"method": "r²SCAN", "program": "our DFT code", "energy_above_hull_meV_per_atom": 0, "magnetic_order": "none"}, "run_times": {"this_property": ["Our DFT code, r²SCAN single point with Bader charges (12 atoms, 432 k-points): 14 s on 16 vCPUs (AMD EPYC)."]}}